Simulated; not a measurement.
{"formula": "LaMg2CuAu4", "space_group": "R-3m", "property": "Mössbauer parameters", "of": {"nucleus": "197Au"}, "method": {"name": "r²SCAN", "program": "dft", "known_error": "Those of linear gold(I) were 11 to 38% too small, and those of square-planar gold(III) up to 1.9 mm/s off, most of all where the measured one is near zero."}, "notes": ["Spin–orbit coupling is left out, which can move the gradients at and beside Au. In our tests it moved some heavy elements' by next to nothing, and Bi's in Bi₂Se₃ by over half.", "The line was fitted to shifts from −1.47 to +2.45 mm/s, so one outside that range may be further off."], "structure": {"cell": {"a": 4.516, "c": 26.897}, "sites": [["La", "3a", 0, 0, 0], ["Mg", "6c", 0, 0, 0.2328], ["Cu", "3b", 0, 0, 0.5], ["Au", "6c", 0, 0, 0.1304], ["Au", "6c", 0, 0, 0.4014]], "relaxed_in": "r²SCAN", "starting_structure": "a calculated one from the Alexandria database"}, "values": {"sites": {"Au1": {"isomer_shift_mm_per_s": null, "quadrupole_splitting_mm_per_s": 1.0, "Vzz_1e21_V_per_m2": 9.39, "asymmetry": 0, "Vzz_axis": "along c (towards a neighbouring Mg)"}, "Au2": {"isomer_shift_mm_per_s": null, "quadrupole_splitting_mm_per_s": -0.64, "Vzz_1e21_V_per_m2": -6.0, "asymmetry": 0, "Vzz_axis": "along c (towards a neighbouring Cu)"}}}, "ground_state": {"method": "r²SCAN", "program": "dft", "energy_above_hull_meV_per_atom": 97, "magnetic_order": "none"}, "notes_on_the_results": {"notes": ["The parameters are for atoms at rest. Velocities are for the γ ray of 77.3 keV. The splitting has the sign of eQVzz, for the ground level's tabulated quadrupole moment Q of +547 mb (Stone, IAEA, INDC(NDS)-0833, 2021). A site's number counts its element's sites in the structure's order.", "At Au1 the isomer shift comes out as +3.62 mm/s.", "At Au2 the isomer shift comes out as +6.47 mm/s.", "By Löwdin's projections in the DFT code, Au1's d orbitals hold 9.80 electrons, and dxy + dx²−y² − (dxz + dyz)/2 − dz² is +0.01, with z along the axis of Vzz; Au2's d orbitals hold 9.70 electrons, and dxy + dx²−y² − (dxz + dyz)/2 − dz² is 0.00, with z along the axis of Vzz. These counts move charge from anions to cations, so they compare only between sites with like neighbours, and to about 0.03 electron. A positive imbalance makes Vzz more positive, but uneven p orbitals, which aren't counted, often outweigh it.", "The isomer shift is against a source in Pt, from the density at the nucleus by a straight line that is fitted to the measured shifts of 12 sites. It misses those by nearly a fifth of their range, so the shift isn't given as a value."]}, "run_times": {"this_property": ["r²SCAN single point with electric field gradients (8 atoms, 2,700 k-points): 97 s on 4 vCPUs (Intel Xeon).", "r²SCAN single point with electric field gradients on a coarser k-mesh as a check (8 atoms, 1,372 k-points): 79 s on 4 vCPUs (Intel Xeon).", "r²SCAN single point (8 atoms, 722 k-points): 32 s on 4 vCPUs (AMD EPYC).", "Together these used 14 vCPU-minutes."]}}